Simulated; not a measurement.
{"formula": "LaBi5O9", "space_group": "Cm", "property": "band gap", "method": {"name": "HSE06, without phonons or spin–orbit coupling, but for the values that name the coupling", "program": "dft", "known_error": "In our tests on 150 semiconductors to which it gave 1 to 4 eV, HSE06 missed the measured gap by 0.3 eV on average, and was up to about 1 eV too narrow in ionic ones."}, "notes": ["The change that spin–orbit coupling makes to the gap is from HSE06 made self-consistent with it.", "In our tests on 16 gaps under 4 eV, HSE06 with the coupling was 0.2 eV narrower than measured on average, and it can be 1 eV narrower in an ionic crystal.", "Coordinates of k are in the reciprocal axes of the conventional cell."], "structure": {"cell": {"a": 18.381, "b": 3.945, "c": 6.868, "beta": 98.83}, "sites": [["La", "2a", 0, 0, 0], ["Bi", "2a", 0.1603, 0, 0.4191], ["Bi", "2a", 0.3268, 0, 0.0875], ["Bi", "2a", 0.494, 0, 0.5027], ["Bi", "2a", 0.6639, 0, 0.8799], ["Bi", "2a", 0.8231, 0, 0.6035], ["O", "2a", 0.0418, 0, 0.3732], ["O", "2a", 0.133, 0, 0.0575], ["O", "2a", 0.2248, 0, 0.7384], ["O", "2a", 0.3374, 0, 0.4284], ["O", "2a", 0.4417, 0, 0.1295], ["O", "2a", 0.5451, 0, 0.8274], ["O", "2a", 0.6304, 0, 0.541], ["O", "2a", 0.8439, 0, 0.9406], ["O", "2a", 0.9374, 0, 0.6509]], "relaxed_in": "r²SCAN+rVV10", "starting_structure": "a calculated one from the Alexandria database"}, "values": {"band_gap_eV": 2.14, "gap_type": "direct", "valence_top_at": "zone-boundary point k = (0.5, 0.5, −0.5)", "conduction_bottom_at": "zone-boundary point k = (0.5, 0.5, −0.5)", "least_direct_gap_eV": 2.14, "band_gap_with_spin_orbit_eV": 2.07, "least_direct_gap_with_spin_orbit_eV": 2.07}, "ground_state": {"method": "r²SCAN+rVV10", "program": "dft", "energy_above_hull_meV_per_atom": 76, "band_gap_eV": 1.53, "band_gap_with_spin_orbit_eV": 1.47, "magnetic_order": "none"}, "run_times": {"this_property": ["HSE06 single point with band energies, 2 runs (15 atoms): 27 s (25 k-points, bands at 1 k-point) and 41 s (48 k-points, bands at 3 k-points) on 16 vCPUs (AMD EPYC).", "HSE06+SOC single point with band energies (15 atoms, 25 k-points, bands at 1 k-point): 4.5 min on 16 vCPUs (AMD EPYC).", "Together these used 90 vCPU-minutes."]}}